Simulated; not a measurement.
{"formula": "Sr3Ni4Ge4", "space_group": "Immm", "property": "electric field gradients and quadrupole couplings", "method": {"name": "r²SCAN", "program": "our DFT code", "known_error": "In our tests on 74 crystals, 83 quadrupole couplings of various elements lay typically 10% from the measured ones, and within 25% four times in five, though small ones can be far off."}, "notes": ["The gradients are for atoms at rest. Vzz is the tensor's principal value of largest size. A coupling is the size of eQVzz/h, for the isotope's tabulated quadrupole moment Q (Stone, IAEA, INDC(NDS)-0833, 2021). A site's number counts its element's sites in the structure's order."], "caution": "Some of these results are doubtful; see the notes after them.", "structure": {"cell": {"a": 4.161, "b": 4.38, "c": 23.873}, "sites": [["Sr", "2a", 0, 0, 0], ["Sr", "4j", 0.5, 0, 0.149], ["Ni", "4i", 0, 0, 0.2481], ["Ni", "4j", 0.5, 0, 0.3981], ["Ge", "4i", 0, 0, 0.4473], ["Ge", "4j", 0.5, 0, 0.2968]], "relaxed_in": "r²SCAN", "starting_structure": "a calculated one from the Open Quantum Materials Database"}, "values": {"sites": {"Sr1": {"Vzz_1e21_V_per_m2": -2.52, "asymmetry": 0.06, "isotope": "87Sr", "quadrupole_coupling_size_MHz": 18.6, "highest_NQR_line_MHz": 3.1}, "Sr2": {"Vzz_1e21_V_per_m2": 2.05, "asymmetry": 0.67, "isotope": "87Sr", "quadrupole_coupling_size_MHz": 15.1, "highest_NQR_line_MHz": 2.43}, "Ni1": {"Vzz_1e21_V_per_m2": -0.96, "asymmetry": 0.83, "isotope": "61Ni", "quadrupole_coupling_size_MHz": 3.77, "highest_NQR_line_MHz": 2.09}, "Ni2": {"Vzz_1e21_V_per_m2": 2.59, "asymmetry": 0.12, "isotope": "61Ni", "quadrupole_coupling_size_MHz": 10.1, "highest_NQR_line_MHz": 5.08}, "Ge1": {"Vzz_1e21_V_per_m2": -5.15, "asymmetry": 0.6, "Vzz_axis": "along a", "isotope": "73Ge", "quadrupole_coupling_size_MHz": 24.4, "highest_NQR_line_MHz": 3.94}, "Ge2": {"Vzz_1e21_V_per_m2": -1.6, "asymmetry": 0.5, "Vzz_axis": "along c (towards a neighbouring Ni)", "isotope": "73Ge", "quadrupole_coupling_size_MHz": 7.56, "highest_NQR_line_MHz": 1.23}}}, "ground_state": {"method": "r²SCAN", "program": "our DFT code", "energy_above_hull_meV_per_atom": 58, "magnetic_order": "none"}, "notes_on_the_results": {"notes": ["By Löwdin's projections, Ge1's p orbital along the axis of Vzz holds 1.07 electrons, and the two across it 1.00 each on average; Ge2's p orbital along the axis of Vzz holds 1.08 electrons, and the two across it 1.05 each on average. These counts move charge from anions to cations, so they compare only between sites with like neighbours, and to about 0.03 electron. In our tests an imbalance of under 0.2 electron followed the gradient poorly.", "The gradient at Ni1 and Ni2 is less sure than the known error says. In our repeats of gradients over 0.3 × 10²¹ V/m² that passed our other checks, our DFT code's and VASP's sizes differed by over a quarter at 17 of 48 sites of Ni and 12 of 44 of Ir, against 4% of all others.", "At Sr1, Sr2, Ni1 and Ni2, a coarser mesh of k-points may change the gradient by up to a quarter, or by 0.04 × 10²¹ V/m² where it is small.", "Where the asymmetry is near 1, Vzz's sign and axis say little."]}, "run_times": {"this_property": ["Our DFT code, r²SCAN single point with electric field gradients, 2 runs (11 atoms): 13 s (480 k-points) and 20 s (880 k-points) on 16 vCPUs (AMD EPYC).", "Our DFT code, r²SCAN single point (11 atoms, 480 k-points): 20 s on 16 vCPUs (Intel Xeon).", "Together these used 14 vCPU-minutes."]}}